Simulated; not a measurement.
{"formula": "YGe", "space_group": "I4_1/amd", "property": "optical response and colour of a metal", "method": {"name": "r²SCAN", "program": "dft", "known_error": "In our tests on 21 metals, its reflectance near 633 nm missed the measured one by 4 percentage points in the median, but by 19 to 28 in copper, TiN and AuAl₂, and in an earlier test by 38 in VN."}, "notes": ["The spectrum is that of independent particles, without local fields or spin–orbit coupling. The free electrons' damping isn't calculated, but taken as 0.1 eV. The transitions between bands are smeared by 0.1 eV, and their lifetimes, which would smooth peaks and dips, are left out.", "A reflectance is a flat surface's at normal incidence, and the colour is that of its mirror reflection in daylight. They and ε are means over polarisations. The film is free-standing and has that mean ε, and the sunlight is AM1.5G. The sphere is far smaller than the wavelength, and a value for a range is a mean over photon energy.", "These are the figures of the magnetic order that is given, and can change much with that order. The plasma energy and colour can be far off if the moments are false.", "The lowest plasmon is taken as the first energy at which ε₁ rises through zero with an ε₂ under 2, or under 5 if that zero is sharp. The strongest peak of energy loss can lie far higher. Over 8 eV ε₁ often grazes zero, so the plasmon can be many eV wide, and another zero could have counted. Its energy hasn't been tested against measurement."], "caution": "The crystal's structure or ground state is in some doubt; see the notes after the results.", "values": {"unscreened_plasma_energy_of_free_electrons_eV": 2.85, "least_unscreened_plasma_energy_over_polarisations_eV": 2.32, "polarisation_of_plasmon_and_onset": "across c", "lowest_plasmon_eV": 15.19, "interband_onset_eV": null, "reflectance_percent": {"450 nm": 46, "550 nm": 47, "633 nm": 45, "650 nm": 44}, "permittivity_at_633_nm": {"ε1": 7.4, "ε2": 16}, "interband_ε2": {"0.5 eV": 44, "0.75 eV": 21, "1 eV": 20, "1.25 eV": 20, "1.5 eV": 15, "2 eV": 16, "3 eV": 15, "5 eV": 9.3}, "colour_CIELAB": {"L*": 74, "a*": -2, "b*": 0, "C*": 2}, "sunlight_absorbed_by_an_opaque_piece_percent": 51, "daylight_through_a_10_nm_film_percent": 27, "width_of_hyperbolic_range_eV": 0.0, "absorption_of_a_small_sphere_in_water_um2_per_um3": {"400 to 700 nm": 13, "700 to 1350 nm": 6.5}, "mean_interband_ε2_from_800_to_2500_nm": 21}, "structure": {"origin_choice": 2, "cell": {"a": 4.117, "c": 21.561}, "sites": [["Y", "8e", 0, 0.25, 0.0691], ["Ge", "8e", 0, 0.25, 0.2073]], "relaxed_in": "r²SCAN", "starting_structure": "a calculated one from the Alexandria database"}, "ground_state": {"method": "r²SCAN", "program": "dft", "energy_above_hull_meV_per_atom": 29, "magnetic_order": "ferromagnetic", "kind_of_order_is_decided_in_this_method": false}, "notes_on_the_results": {"notes": ["The free electrons' plasma energy is 2.85 eV (3.1 across c and 2.3 along c). The plasmon is given for light polarised across c, where the crystal conducts best. That polarisation's ε₁ first rises through zero at 0.60 eV, but with an ε₂ of 25 that is too damped to count as a plasmon. The lowest zero that is sharp, or has little loss, is the plasmon at 15.19 eV.", "For light polarised across c, the ε₂ of the transitions between bands is already over 1 at 0.3 eV, the lowest energy that is looked at, so no onset is given. A clear window, in which it stays under 1 just above the plasmon, is looked for only where the plasmon lies under 5 eV.", "At 633 nm, depending on the polarisation, it reflects 45% across c and 43% along c, a contrast of 2 points.", "Between 0.5 and 5 eV, a small sphere of it in water absorbs with its most prominent peak at 1.35 eV, where its cross-section for each volume is 8.2 μm² per μm³ and ε is 3.1 + 8.5i for the polarisation that absorbs most. By 5 eV that cross-section has risen further, to 54. The sphere's plasmon needs ε₁ near −3.5 and a small ε₂.", "From 3.78 eV to 4.46 eV, ε₁ is negative for one polarisation and positive for another, and that is the widest of several such stretches. But to count as hyperbolic it has to be larger in size than ε₂ in both, and no such range is 0.05 eV wide. Within that stretch it comes nearest at 4.18 eV, where ε is −1.6 + 9.8i across c and 2.1 + 12i along c.", "The remaining notes are on the crystal's structure and ground state.", "The crystal lies 29 meV per atom above another structure of this formula, one from the Materials Project in space group Cmcm.", "The magnetic order is undecided, since the lowest states are too close to rank with confidence. DFT often gives a metal weak moments that the real one lacks, so this one's may not be real."]}, "run_times": {"this_property": ["r²SCAN single point with independent-particle optics (8 atoms, 576 k-points, 124 bands, k·p interpolation between the k-points, spin-polarised): 1.7 min on 4 vCPUs (AMD EPYC)."]}}